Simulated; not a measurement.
{"formula": "MnBr2·2H2O", "space_group": "C2/m", "property": "phonon spectrum", "method": {"name": "harmonic phonons by finite displacements in r²SCAN+U+rVV10", "program": "Our DFT code for the forces and phonopy 4.13 for the interpolation, with our own scripts for the force constants and sums", "known_error": "In our tests of r²SCAN, 11 of 136 crystals with a measured structure had an imaginary mode, and in 7 crystals whose lowest mode was at 20i to 73i cm⁻¹, VASP's lay within 9 cm⁻¹ of it."}, "notes": ["The force constants are from frozen waves at 6 distinct wavevectors, on a superlattice that is at least 13 Å across.", "In its magnetic state the force constants repeat in a cell 2 times the primitive one, in which modes are counted.", "The LO–TO splitting is from Born charges and ε∞ found by perturbation theory in our DFT code with PBEsol+U, on the crystal as relaxed in PBEsol+U, with a U of 3.9 eV on Mn, so the longitudinal modes and the highest frequency are less sure than the rest.", "The modes are counted in a larger cell than the crystal's primitive one, and each wave holds several of the crystal's own. So Γ, the zone's boundary and a wave that doubles the cell are here the larger cell's, and no frequency counts as the crystal's value at one of those.", "A negative frequency is an imaginary one.", "Wavevectors q are in the reciprocal axes of the conventional cell.", "The remaining notes are on the crystal's structure and ground state.", "In our tests on oxides of divalent Mn or Ni, the gap in r²SCAN with a U was mostly too narrow, by up to 1.8 eV.", "r²SCAN+U+rVV10 can choose the wrong magnetic order, or give one to a crystal that really has none."], "caution": "Some of these results are doubtful; see the notes after them.", "values": {"has_imaginary_modes": null, "highest_frequency_cm-1": 3662, "dispersion_in_the_larger_cell_cm-1": {"(ζ, 0, 0)": {"ζ = 0": [-9, 0, 0, 0, 10, 51, 60, 66, 88, 96, 105, 106, 111, 114, 119, 125, 125, 128, 136, 145, 165, 166, 172, 173, 189, 212, 313, 338, 340, 350, 362, 380, 381, 383, 438, 445, 455, 484, 567, 572, 578, 589, 1602, 1602, 1621, 1624, 3525, 3526, 3529, 3542, 3578, 3578, 3599, 3648], "ζ = 1/12*": [-14, 7, 12, 12, 16, 52, 61, 67, 87, 96, 104, 106, 111, 114, 120, 125, 125, 128, 136, 145, 165, 165, 172, 173, 188, 212, 314, 338, 338, 349, 362, 376, 383, 385, 438, 445, 455, 483, 567, 572, 578, 589, 1602, 1602, 1621, 1624, 3525, 3526, 3529, 3542, 3578, 3578, 3599, 3647], "ζ = 1/2*": [32, 38, 42, 58, 60, 61, 70, 78, 82, 92, 101, 110, 113, 117, 119, 120, 120, 125, 138, 144, 158, 160, 169, 171, 185, 202, 303, 336, 337, 337, 344, 369, 390, 402, 450, 451, 455, 458, 560, 564, 580, 581, 1604, 1605, 1617, 1623, 3526, 3527, 3539, 3543, 3578, 3580, 3599, 3629], "ζ = 1": [31, 59, 61, 63, 68, 70, 87, 91, 92, 92, 98, 107, 107, 111, 117, 120, 135, 140, 143, 146, 148, 152, 160, 162, 179, 190, 268, 312, 332, 336, 378, 393, 404, 409, 414, 426, 457, 473, 543, 557, 576, 580, 1606, 1610, 1615, 1628, 3526, 3532, 3541, 3566, 3578, 3579, 3604, 3606]}, "(0, ζ, 0)": {"ζ = 0": [-9, 0, 0, 0, 10, 51, 60, 66, 88, 96, 103, 105, 106, 114, 119, 125, 128, 136, 145, 153, 162, 165, 166, 173, 180, 189, 302, 313, 338, 340, 350, 380, 382, 392, 438, 445, 455, 484, 567, 572, 577, 589, 1602, 1618, 1621, 1624, 3526, 3529, 3542, 3577, 3578, 3581, 3597, 3599], "ζ = 1/12*": [-10, 6, 11, 11, 12, 52, 61, 67, 88, 96, 103, 105, 106, 115, 119, 125, 128, 136, 145, 152, 162, 165, 166, 174, 180, 188, 301, 313, 338, 342, 350, 381, 383, 393, 437, 445, 455, 484, 567, 572, 577, 589, 1602, 1618, 1621, 1624, 3527, 3529, 3542, 3577, 3578, 3580, 3598, 3599], "ζ = 1/2*": [20, 40, 40, 46, 62, 63, 74, 78, 88, 92, 102, 109, 109, 116, 118, 123, 135, 136, 142, 143, 158, 161, 167, 172, 176, 187, 279, 314, 337, 341, 365, 386, 393, 402, 428, 438, 457, 479, 558, 571, 576, 577, 1605, 1614, 1616, 1625, 3528, 3530, 3539, 3571, 3574, 3579, 3602, 3604], "ζ = 1": [31, 59, 61, 63, 68, 70, 87, 91, 92, 92, 98, 107, 107, 111, 117, 120, 135, 140, 143, 146, 148, 152, 160, 162, 179, 190, 268, 312, 332, 336, 378, 393, 404, 409, 414, 426, 457, 473, 543, 557, 576, 580, 1606, 1610, 1615, 1628, 3526, 3532, 3541, 3566, 3578, 3579, 3604, 3606]}, "(0, 0, ζ)": {"ζ = 0": [-9, 0, 0, 0, 10, 51, 60, 66, 88, 96, 105, 106, 114, 119, 120, 125, 125, 128, 145, 151, 162, 165, 166, 173, 189, 205, 313, 327, 338, 340, 350, 380, 381, 383, 438, 445, 455, 484, 567, 572, 585, 589, 1602, 1602, 1621, 1624, 3525, 3526, 3529, 3542, 3578, 3578, 3599, 3624], "ζ = 1/4*": [34, 42, 43, 44, 51, 74, 75, 76, 88, 101, 101, 113, 113, 117, 119, 120, 122, 123, 147, 148, 155, 159, 165, 172, 180, 198, 316, 322, 329, 337, 338, 358, 392, 404, 448, 449, 456, 459, 560, 565, 580, 587, 1603, 1606, 1619, 1622, 3524, 3529, 3535, 3549, 3579, 3581, 3603, 3614], "ζ = 1/2": [31, 59, 61, 63, 68, 70, 87, 91, 92, 92, 98, 107, 107, 111, 117, 120, 135, 140, 143, 146, 148, 152, 160, 162, 179, 190, 268, 312, 332, 336, 378, 393, 404, 409, 414, 426, 457, 473, 543, 557, 576, 580, 1606, 1610, 1615, 1628, 3526, 3532, 3541, 3566, 3578, 3579, 3604, 3606]}}, "density_of_states": {"bin_width_cm-1": 200, "percent_of_modes": [48, 13, 17, 0, 0, 0, 0, 0, 7, 0, 0, 0, 0, 0, 0, 0, 0, 12, 3], "percent_imaginary": "<0.1"}, "mean_frequency_cm-1": null, "zero_point_energy_meV_per_atom": null, "vibrational_entropy_J_per_K_mol_atoms": null, "isochoric_heat_capacity_J_per_K_mol_atoms": null}, "structure": {"cell": {"a": 7.644, "b": 8.841, "c": 3.861, "beta": 97.43}, "sites": [["Mn", "2a", 0, 0, 0], ["O", "4g", 0, 0.2399, 0], ["H", "8j", 0.0784, 0.3053, 0.1524], ["Br", "4i", 0.2505, 0, 0.5514]], "relaxed_in": "r²SCAN+U+rVV10 (U = 1.7 eV on Mn)", "starting_structure": "a calculated one from the Materials Project"}, "ground_state": {"method": "r²SCAN+U+rVV10", "program": "our DFT code", "energy_above_hull_meV_per_atom": 0, "magnetic_order": "antiferromagnetic"}, "notes_on_the_results": {"notes": ["It isn't settled whether any mode is imaginary. The lowest calculated mode is 9i cm⁻¹ at Γ. That mode's stiffness is within the calculation's noise of zero. It has 67% of its kinetic energy on Br and 31% on O. O moves furthest.", "At Γ the optical modes are at 9i, 10, 51, 60, 66, 88, 96, 103, 105, 106, 114, 119, 125, 125, 128, 136, 145, 162, 165, 166, 173, 180, 189, 302, 313, 338, 340, 350, 380, 381, 383, 438, 445, 455, 484, 567, 572, 577, 589, 1602, 1602, 1621, 1624, 3525, 3526, 3529, 3542, 3578, 3578, 3597 and 3599 cm⁻¹. That is without the field of a longitudinal wave, with which the highest is 3662 cm⁻¹.", "On the zone's boundary, where a wave doubles the cell, the lowest mode at each point is 27 cm⁻¹ at q = (1/2, 1/2, 0), 29 cm⁻¹ at q = (0, 1/2, 1/4), 31 cm⁻¹ at q = (0, 1, 0), 34 cm⁻¹ at q = (1/2, 0, −1/4) and 44 cm⁻¹ at q = (1/2, 0, 1/4).", "The sums over the modes don't count as values, since they need every mode to be real, which is in doubt. With every imaginary mode taken as a real one of the same size, the sums over the zone give a mean frequency of 829 cm⁻¹, a zero-point energy of 154.1 meV per atom, and at 298 K an entropy of 24.5 and a heat capacity of 16.9 J/(K·mol of atoms). The lowest gap in the spectrum runs from 221 to 269 cm⁻¹.", "The forces are those of its calculated antiferromagnetic order at 0 K.", "The dispersion's lines are in the reciprocal axes of the conventional cell, and run from Γ up to the wave that doubles the cell in which modes are counted, so each point also has the modes that are folded onto it. A point with * is interpolated, which is least sure for the lowest branches, and can make a real mode imaginary. At ζ = 0 the longitudinal modes have their shift for that direction. A mode with * that lies below the lowest calculated one may be the interpolation's own error."]}, "run_times": {"this_property": ["Our DFT code, r²SCAN+U+rVV10 single point, 132 runs (spin-polarised): from 11 s (36 atoms, 32 k-points) to 50 s (72 atoms, 16 k-points) on 16 vCPUs (AMD EPYC), summing to 67 min.", "Our DFT code, PBEsol+U single point (36 atoms, 24 k-points, spin-polarised): 9 s on 16 vCPUs (AMD EPYC).", "Our DFT code, PBEsol+U relaxation, 2 runs (36 atoms, spin-polarised): 16 s (72 k-points, 2 steps) and 18 s (24 k-points, 9 steps) on 16 vCPUs (AMD EPYC).", "Our DFT code, PBEsol+U single point with band energies, 3 runs (36 atoms, 72 k-points, spin-polarised): from 20 s (bands at 26 k-points) to 28 s (bands at 52 k-points) on 16 vCPUs (AMD EPYC), summing to 74 s.", "Our DFT code, PBEsol+U DFPT permittivity and Born charges with their ground state (36 atoms, 18 k-points, 144-point k-mesh for the field's response in a reduced basis, spin-polarised): 4.8 min on 16 vCPUs (AMD EPYC).", "phonopy, phonon spectrum and thermal properties from given force constants (18 atoms): 5 s on 4 vCPUs (AMD EPYC).", "phonopy, phonon density of states from given force constants (18 atoms): 3 s on 4 vCPUs (AMD EPYC).", "phonopy, phonon dispersion from given force constants (18 atoms): 2 s on 4 vCPUs (AMD EPYC).", "Together these used 20 vCPU-hours."]}}